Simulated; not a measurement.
{"formula": "BaSr4U3O14", "space_group": "Cmce", "property": "Bader charges", "method": {"name": "r²SCAN, with Bader's analysis of the density", "program": "our DFT code", "known_error": "In our tests on over 100 crystals, our DFT code's and VASP's mean charges of an element differed by 0.01 e in the median, and by about 0.3 e at most, in perchlorates, where our DFT code's match a calculation with all the electrons."}, "notes": ["Sites are numbered by element in the order of the structure's list, and are given only where an element's atoms differ by 0.05 e or more.", "A Bader charge is not an oxidation state: in a salt it's usually smaller, and in an alloy it also counts how the atoms share the space.", "Our own script averages the atoms' charges, and gives any maximum of the density on a bond between two like atoms of a non-metal or metalloid to those atoms.", "The values leave out spin–orbit coupling.", "The remaining notes are on the crystal's structure and ground state.", "Where empty 5f levels set the gap, that in r²SCAN can be far narrower than a hybrid functional's, and we haven't tested it against measurement.", "With spin–orbit coupling a gap in r²SCAN is usually too narrow, so it needn't be nearer the real one than the gap without."], "caution": "The crystal's structure or ground state is in some doubt; see the notes after the results.", "values": {"mean_charges_e": {"Ba": 1.61, "Sr": 1.64, "U": 2.97, "O": -1.22}, "charges_of_unlike_sites_e": {"O1": -1.15, "O2": -1.23, "O3": -1.23, "O4": -1.23}, "mean_basin_volumes_Å3": {"Ba": 25.1, "Sr": 16.9, "U": 14.5, "O": 15.8}}, "structure": {"cell": {"a": 11.394, "b": 11.399, "c": 11.001}, "sites": [["Ba", "4a", 0, 0, 0], ["Sr", "8e", 0.25, 0.0212, 0.25], ["Sr", "8f", 0, 0.2487, 0.2755], ["U", "4b", 0.5, 0, 0], ["U", "8c", 0.25, 0.25, 0], ["O", "8f", 0, 0.0651, 0.6632], ["O", "16g", 0.1267, 0.12, 0.4254], ["O", "16g", 0.1407, 0.1736, 0.1241], ["O", "16g", 0.1701, 0.1373, 0.8826]], "relaxed_in": "r²SCAN", "starting_structure": "a calculated one from the Materials Project"}, "ground_state": {"method": "r²SCAN", "program": "our DFT code", "energy_above_hull_meV_per_atom": 0, "magnetic_order": "none"}, "notes_on_the_results": {"notes": ["The remaining notes are on the crystal's structure and ground state.", "The ground state's band edges weren't searched for again with spin–orbit coupling, so its gap with that may be too wide."]}, "run_times": {"this_property": ["Our DFT code, r²SCAN single point with Bader charges (44 atoms, 72 k-points): 64 s on 16 vCPUs (AMD EPYC)."]}}